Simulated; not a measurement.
{"formula": "Y2W3O12", "space_group": "Pbcn", "property": "point defect", "of": {"defect": "Fe on W's site", "site": ["W", "4c", 0, 0.5256, 0.25]}, "method": {"name": "r²SCAN supercell at one k-point, searched from several starting structures in PBEsol, corrected for its size, and set against HSE06's band edges", "program": "VASP 6.6.1, with our DFT code for the band edges and the permittivity, and pydefect 0.10.1 for the correction", "known_error": "Twenty-nine levels of Ti to Cu, nearly all in tetrahedral semiconductors, were 0.2 eV from measured ones on average, but both in gaps of over 3.5 eV were 0.8 too high; formation energies were 0.5 eV off for Schottky and Frenkel pairs, nearly all in halides, and a like calculation of neutral oxygen vacancies was 0.8 eV off."}, "notes": ["The band edges are HSE06's, by our DFT code, 6.2 eV apart. Aligned by the mean electrostatic potential, HSE06's valence-band top lies 0.71 eV below r²SCAN's, and its conduction-band bottom 0.42 eV above r²SCAN's, whose gap is 5.02 eV with the supercell's settings. These values leave out spin–orbit coupling, which narrows the ground state's gap by 0.02 eV. Unless it is said below, a deep level stays put while those edges move, so its depth changes by that edge's shift.", "Only the nearest neighbours are listed, so longer bonds may be left out.", "The remaining notes are on the crystal's structure and ground state.", "A real form can lie above another if it is made at high pressure or temperature. DFT can also misrank two forms, as r²SCAN puts rutile above anatase, and hcp Co above bcc.", "In a wide-gap oxide of Ti, V, Nb, Ta, Mo or W, the gap in r²SCAN is typically 0 to 15% below the measured edge of absorption, by our tests."], "caution": "Some of these results are doubtful; see the notes after them.", "values": {"stable_charges": null, "transition_levels": null}, "structure": {"cell": {"a": 14.05, "b": 10.05, "c": 10.158}, "sites": [["Y", "8d", 0.1179, 0.2508, 0.032], ["W", "4c", 0, 0.5256, 0.25], ["W", "8d", 0.143, 0.1085, 0.3844], ["O", "8d", 0.0329, 0.1802, 0.431], ["O", "8d", 0.0616, 0.3727, 0.8646], ["O", "8d", 0.0831, 0.4232, 0.1662], ["O", "8d", 0.139, 0.0658, 0.9121], ["O", "8d", 0.1627, 0.1394, 0.2145], ["O", "8d", 0.236, 0.18, 0.4794]], "relaxed_in": "r²SCAN", "starting_structure": "a calculated one from the Materials Project"}, "ground_state": {"method": "r²SCAN", "program": "our DFT code", "energy_above_hull_meV_per_atom": 17, "magnetic_order": "none"}, "notes_on_the_results": {"notes": ["Charges from +2 to −4 were calculated, in a supercell of 68 atoms whose images lie 10.1 Å apart. There, at one mean-value k-point, away from Γ, VASP relaxed 33 defect structures with PBEsol, and then, with r²SCAN, the best at each charge that the defect held. A relaxation stops, often at its first step in the second functional, once it is predicted to gain under 4 meV more in the first or 8 meV in the second, and that gain is counted. One that runs out of steps may have up to 50 meV left. The size correction (after Kumagai and Oba) uses a static permittivity of 5.9 to 6.3 by axis. Of two sites it is on the one that is lowest at a charge of −4, by 0.15 eV in PBEsol. Its other charges were started only there, and on another site its levels may differ.", "The defect's levels aren't settled, since at a charge of +2 a run didn't finish or didn't settle.", "The study goes on without counting those runs of the defect, so none of the numbers below is settled. As the Fermi level rises through the gap, the defect's charge goes from +2 to +1, then 0, then −1, then −2, then −3. (+2/+1) lies 0.16 eV above the valence-band top and 6.00 eV below the conduction-band bottom. (+1/0) lies 1.11 eV above the valence-band top and 5.05 eV below the conduction-band bottom. (0/−1) lies 3.53 eV above the valence-band top and 2.62 eV below the conduction-band bottom. (−1/−2) lies 4.53 eV above the valence-band top and 1.63 eV below the conduction-band bottom. (−2/−3) lies 5.66 eV above the valence-band top and 0.50 eV below the conduction-band bottom.", "At a charge of −3, with five unpaired electrons and 83% of the atoms' spin on one Fe, it has 4 O at 1.86 Å, where W had 4 O at 1.77 Å. At a charge of −2, with four unpaired electrons and 83% of the atoms' spin on one Fe, it has 4 O at 1.77 Å, where W had 4 O at 1.77 Å. At a charge of −1, with three unpaired electrons and 81% of the atoms' spin on one Fe, it has 4 O at 1.71 Å, where W had 4 O at 1.77 Å. At a charge of 0, with two unpaired electrons and 71% of the atoms' spin on one Fe, it has 4 O at 1.65 Å, where W had 4 O at 1.77 Å. At a charge of +1, with one unpaired electron and 69% of the atoms' spin on one Fe, it has 4 O at 1.62 Å, where W had 4 O at 1.77 Å.", "Formation energy, not settled: 3.24 eV with the Fermi level in mid-gap (1.97 eV at the valence-band top and −1.51 eV at the conduction-band bottom), under the conditions of growth that favour the defect most, with chemical potentials, counted from the elements at 0 K, of −2.57 eV for Fe and −5.97 eV for W, in equilibrium with O₂ gas at 1000 K and 1 bar, solid Y₂WO₆ from the Materials Project and solid Fe₂O₃ from the Materials Project. Where the energy is below zero, the defect would form until it had moved the Fermi level.", "At a charge of −1 the defect can capture a hole from the valence-band top, which frees 3.53 eV. Its luminescence isn't settled, since its levels aren't, so these numbers are only for information. The atoms then move, by 2.6 amu^½ Å in mass-weighted distance, and give 1.25 eV to phonons, so the emission peaks at 2.28 eV. Of that relaxation, 0.35 eV is the correction for the cell's size, mostly for the ions' polarisation beyond it. The motion and its forces are only those within the cell. By the forces that set off that motion, the phonons' mean energy is 81 meV, and so the Huang–Rhys factor is 15. That makes the band 0.75 eV wide at half its height in the cold, and 0.78 eV at 300 K. The two states' parabolas cross 1.0 eV up, which is the classical barrier to capture without light. Any error in HSE06's gap passes into these energies.", "At a charge of +2, 0 and −3 at least one starting structure didn't settle, or rearranged the whole cell, and is left out. Where Fe has a partly filled d or f shell, its levels are less sure, since r²SCAN misplaces such a shell. That near the valence-band top, and at so high a charge, (+2/+1) may not lie in the gap at all, given the error of the correction for the cell's size.", "The remaining notes are on the crystal's structure and ground state.", "The crystal lies 17 meV per atom above another structure of this formula, one built by analogy in space group C2/c."]}, "run_times": {"this_property": ["Our DFT code, r²SCAN single point (68 atoms, 8 k-points): 15 s on 16 vCPUs (AMD EPYC).", "Our DFT code, HSE06 single point with band energies (68 atoms, 4 k-points, bands at 3 k-points): 12 min on 32 vCPUs (AMD EPYC).", "Our DFT code, r²SCAN single point with band energies (68 atoms, 18 k-points, bands at 4 k-points): 21 s on 16 vCPUs (AMD EPYC).", "Our DFT code, r²SCAN DFPT Γ-point phonons, permittivity and Born charges with their ground state (68 atoms, 8 k-points, further k-points of its own for the field's response): 7.8 min on 16 vCPUs (AMD EPYC).", "pydefect, finite-size charge corrections, 32 runs: 2 to 4 s each on 4 vCPUs, summing to 89 s.", "Its runs, timed or not, include those on the perfect crystal, and any on an element, but not those behind its hull of competing phases."]}}